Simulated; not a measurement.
{"formula": "TaNb2Mo", "space_group": "F-43m", "property": "optical response and colour of a metal", "method": {"name": "r²SCAN", "program": "dft", "known_error": "In our tests on 21 metals, its reflectance near 633 nm missed the measured one by 4 percentage points in the median, but by 19 to 28 in copper, TiN and AuAl₂, and in an earlier test by 38 in VN."}, "notes": ["The spectrum is that of independent particles, without local fields or spin–orbit coupling. The free electrons' damping isn't calculated, but taken as 0.1 eV. The transitions between bands are smeared by 0.1 eV, and their lifetimes, which would smooth peaks and dips, are left out.", "A reflectance is a flat surface's at normal incidence, and the colour is that of its mirror reflection in daylight. They and ε are means over polarisations. The film is free-standing and has that mean ε, and the sunlight is AM1.5G. The sphere is far smaller than the wavelength, and a value for a range is a mean over photon energy.", "The lowest plasmon is taken as the first energy at which ε₁ rises through zero with an ε₂ under 2, or under 5 if that zero is sharp. The strongest peak of energy loss can lie far higher. Over 8 eV ε₁ often grazes zero, so the plasmon can be many eV wide, and another zero could have counted. Its energy hasn't been tested against measurement."], "caution": "The crystal's structure or ground state is in some doubt; see the notes after the results.", "structure": {"cell": {"a": 6.514}, "sites": [["Ta", "4a", 0, 0, 0], ["Nb", "4b", 0.5, 0.5, 0.5], ["Nb", "4c", 0.25, 0.25, 0.25], ["Mo", "4d", 0.75, 0.75, 0.75]], "relaxed_in": "r²SCAN", "starting_structure": "a calculated one from the Open Quantum Materials Database"}, "values": {"unscreened_plasma_energy_of_free_electrons_eV": 8.42, "lowest_plasmon_eV": 11.01, "interband_onset_eV": null, "reflectance_percent": {"450 nm": 54, "550 nm": 54, "633 nm": 56, "650 nm": 57}, "permittivity_at_633_nm": {"ε1": -2.6, "ε2": 19}, "interband_ε2": {"0.5 eV": 40, "0.75 eV": 19, "1 eV": 14, "1.25 eV": 15, "1.5 eV": 21, "2 eV": 18, "3 eV": 22, "5 eV": 18}, "plasmonic_quality_−ε1/ε2_at_633_nm": 0.14, "colour_CIELAB": {"L*": 79, "a*": 0, "b*": 0, "C*": 0}, "sunlight_absorbed_by_an_opaque_piece_percent": 32, "daylight_through_a_10_nm_film_percent": 21, "absorption_of_a_small_sphere_in_water_um2_per_um3": {"400 to 700 nm": 12, "700 to 1350 nm": 4.4}, "mean_interband_ε2_from_800_to_2500_nm": 19}, "ground_state": {"method": "r²SCAN", "program": "dft", "energy_above_hull_meV_per_atom": 35, "magnetic_order": "none"}, "notes_on_the_results": {"notes": ["The mean ε₁ first rises through zero at 2.11 eV, but with an ε₂ of 20 that is too damped to count as a plasmon. The lowest zero that is sharp, or has little loss, is the plasmon at 11.01 eV.", "Up to 8 eV, the mean ε₂ of the transitions between bands has local peaks of 22 at 2.9 eV and 23 at 4.7 eV. It is already over 1 at 0.3 eV, the lowest energy that is looked at, so no onset is given. A clear window, in which it stays under 1 just above the plasmon, is looked for only where the plasmon lies under 5 eV.", "Between 0.5 and 5 eV, a small sphere of it in water absorbs with its most prominent peak at 3.92 eV, where its cross-section for each volume is 28 μm² per μm³ and ε is 0.18 + 14i. The sphere's plasmon needs ε₁ near −3.5 and a small ε₂.", "The remaining notes are on the crystal's structure and ground state.", "Another structure of this formula, one from Alexandria in space group I4/mmm, lies 12 meV per atom below the crystal."]}, "run_times": {"this_property": ["r²SCAN single point with independent-particle optics (4 atoms, 1,024 k-points, 70 bands, k·p interpolation between the k-points): 31 s on 4 vCPUs (AMD EPYC)."]}}